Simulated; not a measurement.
{"material": "amorphous C₆₁B₃₉ at 3.122 g/cm³", "nominal_atomic_percent": {"B": 39.0, "C": 61.0}, "how_its_cells_were_made": "Learned potentials (NEPs) cooled 6 melts of about 100 atoms (starting temperature 4600 to 5000 K) at 10 to 44 K/ps, at the stated density. Of several coolings of each, the amorphous one of lowest energy was annealed by the learned potential PET-MAD. The amorphous ones were 6 from NEP89. VASP, in r²SCAN+rVV10 without spin, then relaxed each glass's atoms at 0 K. Springs hindered gas molecules from forming while it was hot. The density is an input. So fast a quench leaves far more dangling bonds than a real film has, and the composition may really crystallise or unmix.", "cell": "Number 5 of 6. One cell's values scatter about the glass's.", "atoms_in_the_cell": {"B": 38, "C": 60}, "structure": {"method": "A learned potential's quench, last relaxed in r²SCAN+rVV10 by our DFT code.", "cubic_cell_side_angstrom": 8.443, "positions_angstrom": {"B": [[1.6, 2.99, 6.71], [1.76, 3.51, 2.44], [4.23, 6.52, 6.82], [2.79, 4.31, 6.78], [8.29, 3.3, 2.05], [2.72, 6.92, 6.1], [0.1, 1.02, 3.01], [2.66, 1.07, 4.18], [6.53, 6.48, 5.78], [7.71, 2.43, 6.53], [6.24, 5.56, 0.89], [5.64, 4.0, 5.8], [7.55, 3.58, 7.94], [2.56, 1.23, 8.14], [6.46, 1.57, 4.88], [5.7, 4.67, 3.3], [0.21, 7.59, 1.84], [3.8, 8.08, 6.62], [7.82, 0.55, 8.18], [5.42, 0.58, 7.39], [7.32, 6.51, 8.38], [2.16, 8.28, 7.33], [4.6, 4.84, 7.1], [5.5, 8.33, 3.99], [4.73, 5.96, 4.26], [3.33, 3.5, 4.61], [2.01, 1.39, 6.51], [0.47, 7.41, 5.14], [3.23, 3.54, 0.41], [3.26, 8.0, 0.39], [5.57, 6.96, 0.36], [7.68, 5.09, 4.42], [1.03, 4.96, 4.03], [5.97, 3.26, 8.41], [6.0, 6.27, 2.9], [4.92, 8.11, 2.2], [6.29, 1.89, 1.16], [3.61, 2.13, 6.62]], "C": [[2.95, 8.02, 4.07], [1.01, 7.3, 7.8], [3.67, 5.89, 1.7], [4.59, 7.66, 7.96], [3.21, 5.66, 3.1], [7.54, 2.72, 0.83], [0.25, 0.44, 5.23], [3.88, 4.57, 3.63], [4.51, 2.4, 2.71], [6.9, 0.17, 6.98], [1.86, 6.09, 8.34], [7.5, 0.99, 5.85], [7.53, 8.31, 2.69], [0.29, 4.69, 5.53], [2.56, 6.68, 1.03], [8.27, 4.95, 2.63], [2.01, 7.07, 4.71], [0.81, 2.66, 4.52], [1.56, 1.04, 2.57], [1.86, 3.68, 8.16], [0.13, 5.47, 6.61], [2.43, 8.33, 2.6], [6.79, 2.58, 3.78], [5.25, 1.82, 8.37], [3.82, 2.14, 0.18], [5.02, 6.6, 1.74], [6.24, 0.56, 2.17], [5.18, 4.57, 0.16], [1.82, 3.61, 4.02], [6.79, 7.45, 3.65], [3.59, 0.28, 1.74], [8.2, 2.46, 3.39], [0.38, 3.27, 5.78], [1.92, 6.15, 3.52], [3.95, 1.99, 4.06], [3.98, 3.56, 6.16], [5.2, 5.74, 5.8], [1.03, 4.84, 0.24], [4.26, 7.5, 3.92], [2.22, 2.13, 2.08], [5.93, 2.04, 2.61], [8.35, 2.03, 8.17], [1.64, 7.07, 2.26], [4.42, 0.94, 6.14], [7.17, 7.14, 6.95], [6.45, 3.97, 4.4], [1.36, 1.34, 5.0], [6.99, 5.27, 2.19], [4.57, 3.9, 2.51], [4.98, 1.25, 4.85], [6.43, 3.21, 6.9], [2.78, 5.75, 7.15], [8.42, 7.73, 0.39], [0.88, 4.48, 1.69], [0.19, 6.89, 6.6], [4.08, 4.5, 1.22], [8.17, 5.0, 7.94], [1.35, 2.24, 8.12], [7.54, 6.65, 4.6], [3.59, 1.75, 1.68]]}}, "density": {"method": "It's an input.", "g_per_cm3": 3.12}, "pressure": {"method": "The static pressure at that density, in r²SCAN+rVV10 by our DFT code.", "known_error": "It was within 1.5 GPa of VASP's in 19 films. It depends on the quench, and isn't a prediction of a deposited film's stress.", "caution": "Some of these results are doubtful; see the notes after them.", "gpa": 30.8, "notes_on_the_results": {"caution": ["At this density the quenched network is strongly compressed, so the values below aren't those of a film that is free of stress."]}}, "thermal_conductivity": {"method": "Calculated by the harmonic theory of Allen and Feldman, in r²SCAN+rVV10 without spin, by our plane-wave PAW DFT code. That relaxed the cell's atoms again at its volume, to 0.003 eV/Å, and found its force constants by perturbation theory, at 500 eV and the k-point (¼, ¼, ¼). They were interpolated to 4×4×4 wavevectors, with the long-ranged forces of the Born charges. A mode's diffusivity sums its couplings to the others by the heat flux, and we gave that sum's delta function a Gaussian's standard deviation of 2.7 meV, which is four spacings of the lower half of the modes. The modes have Bose–Einstein statistics, and the structure is frozen at every temperature. Anharmonicity, the long free paths of sound waves, any electrons' heat and a film's interfaces are left out.", "known_error": "It failed its check, and can read far too low. For 17 films of silicon nitride, silicon and carbon at room temperature, it gave a median 0.7 of the measured value, and 0.4 to 1.0 for eight in ten. It told them apart no better than one constant does. Hydrogenated silicon came out at a third of the measured value, and a bulk diamond-like carbon at under a tenth. Three carbon films read 0.8 to 1.5 at room temperature, and 0.4 to 0.9 at 100 K.", "cautions": ["Some of these results are doubtful; see the notes after them."], "at_300_k_w_per_m_k": 2.19, "along_x_y_and_z_at_300_k_w_per_m_k": [2.32, 2.26, 1.98], "by_temperature_w_per_m_k": {"100 K": 0.471, "150 K": 0.933, "200 K": 1.4, "250 K": 1.83, "300 K": 2.19, "400 K": 2.71, "500 K": 3.06, "600 K": 3.28}, "notes_on_the_results": {"cautions": ["In this cell, halving or doubling the Gaussian changes the value at 300 K by 13%.", "In this cell, halving or doubling the Gaussian changes the value at 100 K by 39%."]}}, "dielectric_response": {"method": "Perturbation theory in r²SCAN+rVV10 by our DFT code, on a shifted 2×2×2 mesh, with the ions' part from the harmonic modes at Γ. One soft mode can dominate that part in a cell.", "known_error": "These weren't checked against measurements, and defect levels in a quenched cell's gap can inflate them. In 16 cells the electronic constant was a median 7% above that of a method in VASP, and the static one 11%. In this cell, the program warned that the k-points may be too few for this response.", "electronic_dielectric_constant": 16.6, "static_dielectric_constant": 23.3, "mean_born_charges_e": {"B": 1.16, "C": -0.73}}, "run_times": ["r²SCAN+rVV10 relaxation, perturbation theory with a field and Allen–Feldman sums in our DFT code (98 atoms): 323 s on 16 vCPUs (AMD EPYC)."]}